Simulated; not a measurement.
{"formula": "Ba3GaAs", "space_group": "C2/m", "property": "magnetic moments under pressure", "method": {"name": "r²SCAN+rVV10, from cells of slightly less and more volume with the shape and atoms relaxed, at 0 K", "program": "dft", "known_error": "In our tests of r²SCAN on three strongly magnetic metals, the net moment's fall with pressure was within 12% of the measured one in two of them, but three times too small in YFe₂, and in 29 crystals whose d ln m/d ln V was 1 or more, another meta-GGA found no magnetic order in half, and typically differed by a factor of two in the rest."}, "caution": "Some of these results are doubtful; see the notes after them.", "structure": {"cell": {"a": 17.664, "b": 4.509, "c": 9.414, "beta": 93.5}, "sites": [["Ba", "4i", 0.0509, 0, 0.1595], ["Ba", "4i", 0.2381, 0, 0.8244], ["Ba", "4i", 0.3983, 0, 0.4174], ["Ga", "4i", 0.2148, 0, 0.4437], ["As", "4i", 0.3902, 0, 0.0688]], "relaxed_in": "r²SCAN+rVV10", "starting_structure": "a calculated one from the Alexandria database"}, "values": {"log_moment_slope_with_log_volume": 0.8, "hydrostatic_bulk_modulus_GPa": 21.3}, "ground_state": {"method": "r²SCAN+rVV10", "program": "dft", "energy_above_hull_meV_per_atom": 84, "magnetic_order": "ferrimagnetic"}, "notes_on_the_results": {"notes": ["With 2% less and more volume (steps of 0.02 in ln V), and the shape and atoms relaxed, in the same magnetic order, the pressure changes by +0.45 and −0.40 GPa, which is a bulk modulus of 21.3 GPa. Each 1% of volume changes a by 0.46%, b by 0.33% and c by 0.19%, and the angles too.", "The integral of the spin density's size, which is 0.15 μB per atom, changes by −1.52% when squeezed and by +1.69% when stretched, so d ln m/d ln V is 0.80. The net moment changes by −0.003 and +0.002 μB per formula unit.", "In this method a strain lowers the structure's energy, so it is mechanically unstable, and these results are for it with its symmetry kept.", "The remaining notes are on the crystal's structure and ground state.", "DFT often gives a metal weak moments that the real one lacks, so this one's may not be real."]}, "run_times": {"this_property": ["r²SCAN+rVV10 relaxation in a fixed cell, 9 runs (10 atoms, 270 k-points, spin-polarised): from 26 s (2 steps) to 2.0 min (4 steps) on 16 vCPUs, summing to 12 min."]}}